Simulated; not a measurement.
{"formula": "GaF2", "space_group": "C2/c", "property": "relaxed structure and formation energy", "method": {"name": "r²SCAN", "program": "dft", "known_error": "On oxides and halides in our tests, it missed measured formation enthalpies by 0.07 eV per atom and volumes by 1% on average. Its competing phases and elements may have used any of our builds. Put on one zero, their energies agreed within 0.13 meV per atom in nine of ten, but about one magnetic run in fifty ended in another state."}, "notes": ["A learned potential took the relaxation's first steps, and DFT finished it. No distortion of lower symmetry was looked for, except any that an order of spins or orbitals brings, so the crystal may be unstable against one.", "The hull is built from a list of measured and predicted phases of these elements, in the same method. Most of those were relaxed by a learned potential and then loosely by DFT, which in a few left the potential's cell as it was.", "A label such as Ga1 counts that element's sites, in the structure's order.", "The formation energy is relative to α-Ga and F₂ molecules.", "Our list of phases has no other structure of this formula, so none was compared.", "The gap of a halide in r²SCAN is typically 25 to 35% too narrow, by our tests."], "structure": {"cell": {"a": 12.691, "b": 4.897, "c": 5.381, "beta": 106.69}, "sites": [["Ga", "4c", 0.25, 0.25, 0], ["Ga", "4e", 0, 0.2469, 0.25], ["F", "8f", 0.1085, 0.1079, 0.9306], ["F", "8f", 0.2063, 0.4526, 0.681]], "relaxed_in": "r²SCAN", "before_relaxation": {"source": "a calculated one from the Alexandria database", "space_group": "C2/c", "cell": {"a": 12.821, "b": 5.016, "c": 5.51, "beta": 105.36}, "sites": [["Ga", "4c", 0.25, 0.25, 0], ["Ga", "4e", 0, 0.2478, 0.25], ["F", "8f", 0.109, 0.1119, 0.9367], ["F", "8f", 0.2048, 0.4618, 0.6903]]}}, "values": {"formation_energy_eV_per_atom": -2.484, "energy_above_hull_meV_per_atom": 96, "cohesive_energy_eV_per_atom": 4.02, "band_gap_eV": 3.04, "gap_is_direct": true, "least_direct_gap_eV": 3.04, "density_g_per_cm3": 4.47, "volume_Å3_per_atom": 13.35, "magnetic_order": "none", "dimensions_of_bonding": 3, "is_polar": false, "nearest_neighbours_Å": {"Ga–F": 1.86}, "neighbours": {"Ga1": "6 F (2 at 1.86 and 4 at 1.92 Å) [GaF₆ octahedron]", "Ga2": "4 F (2 at 2.26 and 2 at 2.58 Å, the nearest two 79° apart) [GaF₄, all to one side, with angles of 73, 79, 83 and 149°]", "F1": "3 Ga (1 at 1.86, 1 at 2.26 and 1 at 2.58 Å, the nearest two 144° apart)", "F2": "2 Ga at 1.92 Å (143° apart)"}, "shortest_distances_of_other_pairs_Å": {"Ga–Ga": 3.62}, "lowest_mixture_of_other_formulas": [{"formula": "GaF3", "space_group": "R-3c", "share_of_atoms": 0.889, "formation_energy_eV_per_atom": -2.903, "structure_is_from": "the Materials Project"}, {"formula": "Ga", "share_of_atoms": 0.111}], "energy_above_that_mixture_meV_per_atom": 96}, "notes_on_the_results": {"notes": ["Through its 6 F, Ga1 shares corners with 8 Ga (Ga–F–Ga 116 to 144°). Through its 4 F, Ga2 shares edges with 2 Ga, and corners with 4 Ga (Ga–F–Ga 116 to 144°).", "The relaxed crystal is itself among the listed phases, one from Alexandria.", "No moments survive from a start with parallel spins.", "The band gap is direct, at the zone-boundary point k = (1, 0, 0). Here k is in the reciprocal axes of the conventional cell."]}, "run_times": {"relaxation_and_ground_state": ["The learned potential PET-MAD, first guess at the structure, which DFT may not use (12 atoms): 17 s on 4 vCPUs (Intel Xeon).", "r²SCAN single point (12 atoms, 60 k-points, spin-polarised): 11 s on 4 vCPUs (AMD EPYC).", "r²SCAN relaxation (12 atoms, 60 k-points, 9 steps): 17 s on 4 vCPUs (AMD EPYC).", "r²SCAN relaxation (12 atoms, 240 k-points, 2 steps): 10 s on 16 vCPUs (AMD EPYC).", "r²SCAN single point with band energies (12 atoms, 60 k-points, bands at 134 k-points): 10 s on 16 vCPUs (AMD EPYC).", "r²SCAN single point with band energies, 2 runs (12 atoms, 60 k-points): 8 s (bands at 17 k-points) and 10 s (bands at 49 k-points) on 4 vCPUs (AMD EPYC).", "Together these used 9.5 vCPU-minutes."]}}